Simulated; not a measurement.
{"formula": "Ag2GeTe3", "space_group": "Cmc2_1", "property": "second-order optical susceptibility", "method": {"name": "r²SCAN perturbation theory to third order, for the electrons at low frequency with the ions held, on the structure from r²SCAN+rVV10", "program": "The DFT code, with our own scripts for the figures over directions", "known_error": "The error of these figures isn't known, since our tests against measurement counted no such run."}, "notes": ["The response has local fields but no excitons, and keeps r²SCAN's own gap, which is about 0.4 eV on its k-mesh, though a mesh can miss the band edges.", "If spin–orbit coupling, which this response leaves out, makes the real gap narrower than r²SCAN's is without it, the electrons' response is probably larger, and if it closes or inverts the gap these values don't hold.", "The remaining notes are on the crystal's structure and ground state.", "The ground state's two gaps alone don't show whether spin–orbit coupling has inverted the bands.", "r²SCAN+rVV10 puts Cu's and Ag's filled d levels too high, so such a compound's gap is typically 0.6 to 1.1 eV too narrow, and can close.", "With spin–orbit coupling a gap in r²SCAN+rVV10 is usually too narrow, unless the bands are inverted, so it needn't be nearer the real one than the gap without."], "caution": "Some of these results are doubtful; see the notes after them.", "values": {"powder_d_pm_per_V": null, "largest_d_with_pump_and_harmonic_polarised_alike_pm_per_V": null}, "structure": {"cell": {"a": 13.237, "b": 7.665, "c": 7.277}, "sites": [["Ag", "8b", 0.1619, 0.1603, 0], ["Ge", "4a", 0, 0.3379, 0.4751], ["Te", "4a", 0, 0.3388, 0.8473], ["Te", "8b", 0.1621, 0.1807, 0.3775]], "relaxed_in": "r²SCAN+rVV10", "starting_structure": "a calculated one from the Alexandria database"}, "ground_state": {"method": "r²SCAN+rVV10", "program": "dft", "energy_above_hull_meV_per_atom": 19, "magnetic_order": "none"}, "notes_on_the_results": {"notes": ["This run failed a check, so its figures are only in these notes, as calculated, and aren't given as values. In r²SCAN+rVV10 the least direct gap is only 0.35 eV, under our limit of 0.7 eV, below which a response of third order depends strongly on the gap, and may not be converged.", "d = χ⁽²⁾/2 in pm/V, with x, y and z along a, b and c: d₃₃ = +1750, d₃₁ = −329, d₃₂ = −280, and symmetry gives the rest.", "Kurtz and Perry's root mean square over orientations, as for a powder, is 716 pm/V. With the pump and its harmonic polarised alike, d reaches 1750 pm/V, along c.", "The electrons' refractive index at low frequency is 3.516 for light polarised along a, 3.605 along b and 3.924 along c. Miller's ratio, the powder's d over the cube of the mean susceptibility of 12.6, is 0.359 pm/V. The run bounds its own numerical error at 12.5 pm/V in an entry of d.", "The remaining notes are on the crystal's structure and ground state.", "Another structure of this formula, one from our own calculations in space group Cc, lies 6 meV per atom below the crystal."]}, "run_times": {"this_property": ["r²SCAN DFPT Raman tensors and χ⁽²⁾ with their ground state (12 atoms, 36 k-points, 490-point k-mesh for the density and further k-points of its own for the field's response): 80 min on 16 vCPUs (Intel Xeon)."]}}